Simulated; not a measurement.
{"formula": "SiS2", "space_group": "I2_12_12_1", "property": "relaxed structure and formation energy", "method": {"name": "r²SCAN", "program": "dft", "known_error": "On compounds other than oxides and halides in our tests, it missed measured formation enthalpies by 0.06 eV per atom and volumes by 1.6% on average. Its competing phases and elements may have used any of our builds. Put on one zero, their energies agreed within 0.13 meV per atom in nine of ten, but about one magnetic run in fifty ended in another state."}, "notes": ["A learned potential took the relaxation's first steps, and DFT finished it. No distortion of lower symmetry was looked for, except any that an order of spins or orbitals brings, so the crystal may be unstable against one.", "The hull is built from a list of measured and predicted phases of these elements, in the same method. Most of those were relaxed by a learned potential and then loosely by DFT, which in a few left the potential's cell as it was.", "A label such as Si1 counts that element's sites, in the structure's order.", "The formation energy is relative to diamond Si and orthorhombic S₈.", "The gap in r²SCAN is typically 20 to 30% too narrow, by our tests."], "values": {"formation_energy_eV_per_atom": -0.699, "energy_above_hull_meV_per_atom": 62, "cohesive_energy_eV_per_atom": 4.22, "band_gap_eV": 2.84, "gap_is_direct": false, "least_direct_gap_eV": 3.12, "density_g_per_cm3": 2.37, "volume_Å3_per_atom": 21.57, "magnetic_order": "none", "dimensions_of_bonding": 3, "is_polar": false, "nearest_neighbours_Å": {"Si–S": 2.14}, "neighbours": {"Si1": "4 S (2 at 2.14 and 2 at 2.16 Å) [SiS₄ tetrahedron, angles 105 to 119°]", "Si2": "4 S (2 at 2.14 and 2 at 2.15 Å) [SiS₄ tetrahedron, angles 103 to 121°]", "S1": "2 Si at 2.14 Å (113° apart)", "S2": "2 Si at 2.16 Å (104° apart)", "S3": "2 Si at 2.14 and 2.15 Å (107° apart)"}, "shortest_distances_of_other_pairs_Å": {"Si–Si": 3.4}, "lowest_mixture_of_other_formulas": [{"formula": "SiS", "space_group": "Pmna", "share_of_atoms": 0.667, "formation_energy_eV_per_atom": -0.478, "structure_is_from": "the Materials Project"}, {"formula": "S", "share_of_atoms": 0.333}], "energy_above_that_mixture_meV_per_atom": -380}, "measured": ["Measured on SiS2 (Ibam): cohesive energy 4.21 eV per atom (heats of formation).", "Measured on SiS2 (orthorhombic, Ibam): density 2.02 g/cm³.", "Measured on SiS2 (Ibam): density 2020 kg/m³ (298 K).", "Measured on SiS2 (Ibam): formation enthalpy -250 kJ/mol, or -0.88 eV/atom (298 K, thermochemical tables).", "Measured on SiS2 (Ibam): formation enthalpy -250.6 kJ/mol, or -0.8658 eV/atom (298 K).", "Measured on SiS2 (Ibam): formation enthalpy -250.6 kJ/mol (298 K).", "Measured on SiS2 (I-42d): volume 21.34 Å³/atom (diffraction)."], "structure": {"cell": {"a": 5.188, "b": 5.593, "c": 17.843}, "sites": [["Si", "4c", 0, 0.25, 0.0614], ["Si", "4c", 0, 0.25, 0.8122], ["S", "4a", 0.7284, 0, 0.25], ["S", "4b", 0.25, 0.488, 0], ["S", "8d", 0.237, 0.0214, 0.1282]], "relaxed_in": "r²SCAN", "before_relaxation": {"source": "a calculated one from the Open Quantum Materials Database", "space_group": "I2_12_12_1", "cell": {"a": 5.199, "b": 5.614, "c": 17.868}, "sites": [["Si", "4c", 0, 0.25, 0.0612], ["Si", "4c", 0, 0.25, 0.8121], ["S", "4a", 0.7308, 0, 0.25], ["S", "4b", 0.25, 0.4901, 0], ["S", "8d", 0.2372, 0.02, 0.1282]]}}, "notes_on_the_results": {"notes": ["Through its 4 S, each Si shares corners with 4 Si (Si–S–Si 104 to 113°).", "The crystal lies 62 meV per atom above another structure of this formula, one built by analogy with a form of GeS₂, in space group P2_1/c, whose strongest bonds, judged by their lengths, form layers. That structure has a formation energy of −0.761 eV per atom and 26.4 Å³ per atom, and is listed with 48 atoms in its primitive cell. On its own mesh of k-points, that structure's gap is 3.4 eV in r²SCAN.", "Another structure of this formula, a measured one (COD 1010272) in space group Ibam, whose strongest bonds, judged by their lengths, form chains, lies 60 meV per atom below the crystal.", "No moments survive from a start with parallel spins.", "The band gap is indirect, from a point near k = (0.4, 0, 0.01) to a point near k = (0.12, 0, 1). The least direct gap lies at a point near k = (0.06, 0, 1). Here k is in the reciprocal axes of the conventional cell."]}, "run_times": {"relaxation_and_ground_state": ["The learned potential PET-MAD, first guess at the structure, which DFT may not use (12 atoms): 16 s on 4 vCPUs (AMD EPYC).", "r²SCAN single point, 2 runs (12 atoms): 11 s (36 k-points, spin-polarised) and 11 s (147 k-points) on 4 vCPUs (AMD EPYC).", "r²SCAN relaxation (12 atoms, 36 k-points, 4 steps): 11 s on 4 vCPUs (AMD EPYC).", "r²SCAN single point with band energies, 3 runs (12 atoms, 36 k-points): from 11 s (bands at 19 k-points) to 18 s (bands at 64 k-points) on 4 vCPUs (AMD EPYC), summing to 40 s.", "Together these used 5.9 vCPU-minutes."]}}